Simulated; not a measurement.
{"material": "amorphous Ge₁₅Se₆₇Te₁₈", "family": "infrared chalcogenide glasses", "design": {"base": "Se", "second": "Te", "second_percent": 18, "third": "Ge", "third_percent": 15, "fourth": null, "fourth_percent": 0}, "nominal_atomic_percent": {"Ge": 15.0, "Se": 67.0, "Te": 18.0}, "method": "A learned potential (a NEP) cooled 6 melts of about 100 atoms (starting temperature 1200 K) at 0.7 K/ps, under 0.3 GPa, and another, PET-MAD, annealed them. r²SCAN+rVV10 then relaxed each glass's atoms and volume at 0 K. The melts were cooled under a load, which was chosen to bring six trial glasses near their measured densities. So fast a quench leaves more disorder than a real glass has, and the composition may really crystallise or unmix. The cells were relaxed in r²SCAN+rVV10 at one k-point, without spin, first by VASP and then more tightly by our DFT code, which moved a cell's atoms by up to 1.50 Å. The density, the neighbours, the spectrum and HSE06's levels are our DFT code's, of the cells as it left them. The moduli, the formation energy and any dielectric constant are VASP's, of the cells as VASP had left them. A cell counts as relaxed if no force is over 0.15 eV/Å. A learned potential proposes how the ions follow a strain or a field, and directions in which it slides are pinned. That can leave one cell's modulus a fifth too high. The moduli are Voigt's averages, an upper bound. Neighbours are counted within 0.4 Å of the sum of their covalent radii but not across four-membered rings, and their means are over the atoms. The mean bond length averages each kind of bond's median. The formation energy is from the elements' crystals and molecules, whose runs had their own cutoff and k-meshes, with no correction. The electrons' responses are plain r²SCAN's. The spectrum is our DFT code's, of independent electrons on a 2×2×2 mesh, with the empty bands raised by HSE06's shift. Tauc's line is fitted where α is 100,000 to 400,000 per cm. The index is at 1550 nm, from that spectrum alone. The index leaves out the defects' absorption, below the Tauc gap or under 0.25 eV in r²SCAN. From that cut up to the foot of the range of Tauc's fit, or to 0.2 eV above the cut if that is higher, ε₂ is capped by a curve of Tauc's form, (1 − cut/E)², which is scaled to meet the spectrum there, so that ε₂ falls to zero with no step. That shape is a choice. The index's standard error holds the cut and the cap still. A nearly gapless cell's index can be a fifth from the others'. In plain r²SCAN the mean gap of the cells is 0.68 eV at Γ, but 0.61 eV on the spectrum's mesh, so a gap at Γ can overstate a cell's band gap.", "check_against_measurements": {"summary": "Against measurements on chalcogenide films and glasses, this method's mean error, and its root-mean-square error in a change, were: density 3% low and 4% (32 cases, and 1 with no value); Young's modulus 14% low and 20% (32 cases); index 7% high and 11% (18 cases); dielectric constant κ 4% high and 24% (8 cases, and 2 with no value); Tauc gap 22% low and 29% (27 cases). Over amorphous materials of all sorts, they were 1% high and 2% for 50 bond lengths, and 1% high and 13% for 53 coordination numbers. Between like materials the Tauc gap did no better than predicting no change. There were too few cases to judge dielectric constant κ. No formation energy or thermal conductivity was compared. The check didn't have the cap on the spectrum, or our DFT code's relaxation, spectra and levels, so the errors with those are untested.", "properties": {"density": {"bar": "met", "least_change_taken_as_resolved": "10%"}, "Young's modulus": {"bar": "missed, with an error in a change of 20%, against a bar of 13% and 44% for predicting no change", "least_change_taken_as_resolved": "22%"}, "refractive index": {"bar": "missed, with an error in a change of 11%, against a bar of 3.5% and 22% for predicting no change", "least_change_taken_as_resolved": "13%"}, "mean bond length": {"bar": "missed, with an error in a change of 2.7% among films, against a bar of 2% and 22% for predicting no change", "least_change_taken_as_resolved": "4%"}, "mean coordination number": {"bar": "missed, with an error in a change of 13% (15% among films), against a bar of 10% and 69% for predicting no change", "least_change_taken_as_resolved": "17%"}}, "failed": {"Tauc gap, between like materials": "an error in a change of 29%, against a bar of 9% and 24% for predicting no change"}}, "density_g_per_cm3": {"mean": 4.502, "standard_error": 0.02, "cells": 6}, "youngs_modulus_gpa": null, "refractive_index": null, "static_dielectric_constant": {"mean": 11.531, "standard_error": 0.083, "cells": 2}, "tauc_gap_ev": {"mean": 1.236, "standard_error": 0.026, "cells": 6}, "mean_coordination": {"mean": 2.323, "standard_error": 0.012, "cells": 6}, "mean_bond_length_angstrom": {"mean": 2.443, "standard_error": 0.002, "cells": 6}, "formation_energy_ev_per_atom": {"mean": -0.044, "standard_error": 0.003, "cells": 6}, "reuss_lower_bound_on_youngs_modulus_gpa": null, "neighbours": {"Ge": {"Se": {"number": 3.933, "median_distance_angstrom": 2.384}, "Te": {"number": 0.067, "median_distance_angstrom": 2.612}}, "Se": {"Ge": {"number": 0.881, "median_distance_angstrom": 2.384}, "Se": {"number": 0.682, "median_distance_angstrom": 2.361}, "Te": {"number": 0.438, "median_distance_angstrom": 2.571}}, "Te": {"Ge": {"number": 0.056, "median_distance_angstrom": 2.612}, "Se": {"number": 1.63, "median_distance_angstrom": 2.571}, "Te": {"number": 0.444, "median_distance_angstrom": 2.786}}}, "spectrum": {"note": "Near and below the gap it includes the defect states that so fast a quench leaves. There one cell's transition can dominate, and so coarse a mesh can exaggerate it. Points that those lowest transitions dominate are left out.", "photon_energy_ev": [0.2, 1.2, 1.7, 2.2, 2.7, 3.2, 3.7, 4.2], "epsilon_2": [0.0, 0.644, 1.79, 4.687, 6.914, 8.527, 8.63, 7.187]}, "each_cells_hse06_gap_between_levels_at_gamma_ev": [1.358, 1.078, 1.397, 0.453, 1.349, 0.54], "hse06_shift_of_the_spectrum_ev": 0.477, "each_cells_refractive_index": [2.844, 2.816, 2.851, null, 2.87, 2.867], "notes_on_the_results": {"why_null": "Values of refractive_index and each_cells_refractive_index that aren't known to be sound are left out. Values of youngs_modulus_gpa and reuss_lower_bound_on_youngs_modulus_gpa that aren't known to be sound are left out.", "remarks": ["Cell 1 gave no response to a field. The electrons didn't reach self-consistency.", "Cell 4 gave no response to a field. As VASP had left it, its gap in r²SCAN is under 0.25 eV on the spectrum's finer mesh, which is too narrow for a finite field, and its response is left out.", "HSE06's highest filled and lowest empty levels at Γ may be a defect's.", "HSE06's shift is how much further apart it puts the six levels on each side of the gap, on average, than r²SCAN does.", "Tauc's line is fitted to the cells' mean r²SCAN spectrum of independent electrons, raised by HSE06's shift, where α is 100,000 to 400,000 cm⁻¹.", "The cells that have a spectrum have a mean density of 4.502 g/cm³."]}, "run_times": ["melt and quench on a learned NEP in LAMMPS, and an anneal on PET-MAD-S 1.6, 6 runs (100 atoms): 627 to 666 s each on 4 vCPUs (Intel Xeon).", "r²SCAN+rVV10 relaxation in our DFT code, 6 runs (100 atoms): 144 to 644 s each on 8 vCPUs (Intel Xeon).", "r²SCAN optical spectrum and HSE06 levels in our DFT code, 6 runs (100 atoms): 134 to 273 s each on 16 vCPUs (AMD EPYC, Intel Xeon)."]}